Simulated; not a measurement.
{"formula": "SrIrAgGe", "space_group": "P4/nmm", "property": "Mössbauer parameters", "of": {"nucleus": "193Ir"}, "method": {"name": "r²SCAN", "program": "dft", "known_error": "These runs use's own PAW data, which differ from the ground state's."}, "notes": ["Spin–orbit coupling is left out, which can move the gradients at and beside Ir. In our tests it moved some heavy elements' by next to nothing, and Bi's in Bi₂Se₃ by over half."], "structure": {"origin_choice": 2, "cell": {"a": 4.109, "c": 10.858}, "sites": [["Sr", "2c", 0.25, 0.25, 0.2535], ["Ir", "2a", 0.75, 0.25, 0], ["Ag", "2b", 0.75, 0.25, 0.5], ["Ge", "2c", 0.25, 0.25, 0.8762]], "relaxed_in": "r²SCAN", "starting_structure": "a calculated one from the Alexandria database"}, "values": {"sites": {"Ir": {"isomer_shift_mm_per_s": -0.47, "quadrupole_splitting_mm_per_s": 2.56, "Vzz_1e21_V_per_m2": 16.6, "asymmetry": 0, "Vzz_axis": "along c"}}}, "ground_state": {"method": "r²SCAN", "program": "dft", "energy_above_hull_meV_per_atom": 87, "magnetic_order": "none"}, "notes_on_the_results": {"notes": ["The parameters are for atoms at rest. Velocities are for the γ ray of 73 keV. The splitting has the sign of eQVzz, for the ground level's tabulated quadrupole moment Q of +751 mb (Stone, IAEA, INDC(NDS)-0833, 2021).", "By Löwdin's projections in the DFT code, Ir's d orbitals hold 8.09 electrons, and dxy + dx²−y² − (dxz + dyz)/2 − dz² is −0.18, with z along the axis of Vzz. These counts move charge from anions to cations, so they compare only between sites with like neighbours, and to about 0.03 electron. A positive imbalance makes Vzz more positive, but uneven p orbitals, which aren't counted, often outweigh it.", "The isomer shift is against Ir metal, from the density at the nucleus by a straight line that is fitted to the measured shifts of 7 sites. So few sites make the known error itself unsure, and five of them are complex ions, which we calculated in salts of our own choice."]}, "run_times": {"this_property": ["r²SCAN single point with electric field gradients (8 atoms, 2,250 k-points): 73 s on 4 vCPUs (Intel Xeon).", "r²SCAN single point with electric field gradients on a coarser k-mesh as a check (8 atoms, 968 k-points): 99 s on 4 vCPUs (Intel Xeon).", "r²SCAN single point (8 atoms, 486 k-points): 20 s on 4 vCPUs (AMD EPYC).", "Together these used 13 vCPU-minutes."]}}